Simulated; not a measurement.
{"formula": "Ag7CuF12", "space_group": "R-3", "property": "magnetic ground state among collinear orders", "method": {"name": "r²SCAN", "program": "dft", "known_error": "On oxides and halides that come out as metals without a U in our tests, it told rightly whether a magnet has a net moment or is an antiferromagnet in 25 of 44, and gave moments to 32 of 38 that have no magnetic order. Its competing phases and elements may have used any of our builds. Put on one zero, their energies agreed within 0.13 meV per atom in nine of ten, but about one magnetic run in fifty ended in another state."}, "notes": ["The moments are spins alone, and a site's is that within a sphere whose radius is about 0.4 of its atom's shortest bond.", "A label such as Ag2 counts that element's sites, in the structure's order.", "Without a U, r²SCAN can turn an insulating oxide or halide with moments into a metal.", "r²SCAN can give a metal moments that are too large, or that the real one lacks, and can choose the wrong order."], "caution": "Some of these results are doubtful; see the notes after them.", "structure": {"cell": {"a": 12.592, "c": 6.234}, "sites": [["Ag", "3a", 0, 0, 0], ["Ag", "18f", 0.025, 0.4426, 0.1819], ["Cu", "3b", 0, 0, 0.5], ["F", "18f", 0.0167, 0.4259, 0.687], ["F", "18f", 0.0449, 0.9045, 0.3213]], "relaxed_in": "r²SCAN", "starting_structure": "a calculated one from the Alexandria database"}, "values": {"magnetic_order": "ferromagnetic", "kind_of_order_is_decided_in_this_method": true, "net_moment_μB_per_formula_unit": 4.0, "magnetisation_T": 0.16, "site_moments_μB": {"Ag2": 0.23, "Cu": 1.1, "F1": 0.12, "F2": 0.13}, "spin_polarisation_at_fermi_level_percent": -100, "whole_band_gap_of_the_insulating_spin_eV": 1.9, "list_of_orders": [{"order": "parallel spins", "energy_meV_per_magnetic_atom": 0}, {"order": "spins opposed in all of the Cu–Cu pairs at 6.23 Å", "energy_meV_per_magnetic_atom": 34}, {"order": "parallel spins on Cu", "energy_meV_per_magnetic_atom": 70}, {"order": "no moments", "energy_meV_per_magnetic_atom": 924}]}, "ground_state": {"method": "r²SCAN", "program": "dft", "energy_above_hull_meV_per_atom": 73}, "notes_on_the_results": {"notes": ["By their coarse meshes of k-points, the list's energies can be several meV off.", "The polarisation is averaged over about 0.1 eV, and is negative since it favours the minority spin.", "The pairs that F bridges at over 140° are Ag–F–Ag at 4.43 Å (171°).", "This is the lowest state found from 17 collinear starts. The list's distances and energies, per Cu, are from rougher runs with fewer k-points, on the structure relaxed from parallel spins. With the two compared states relaxed and with the full k-points, the best other state lies 31 meV per Cu higher. The list leaves out further states, from +83 up.", "The Cu ions lie on a symmetry axis and, by a rough count from the net moment, may have their d level partly filled. Uniform strains that split it led to no clearly lower state, but no run started from a Jahn–Teller distortion that alternates from ion to ion. So r²SCAN could have missed a gap that needs such a distortion, or an order of the orbitals or charges.", "It is a half-metal, with its gap in the majority spin."]}}